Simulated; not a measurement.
{"formula": "Fe3Co", "space_group": "P2/m", "property": "magnetic moments under pressure", "method": {"name": "r²SCAN, from cells of slightly less and more volume with the shape and atoms relaxed, at 0 K", "program": "dft", "known_error": "In our tests of r²SCAN on three strongly magnetic metals, the net moment's fall with pressure was within 12% of the measured one in two of them, but three times too small in YFe₂, and in 29 crystals whose d ln m/d ln V was 1 or more, another meta-GGA found no magnetic order in half, and typically differed by a factor of two in the rest."}, "notes": ["The remaining notes are on the crystal's structure and ground state.", "r²SCAN puts the magnetic metals Cr, Fe and Co too low in energy beside many of their compounds, so one that has been made can seem unstable, most of all where that element is among its competing phases.", "r²SCAN can give a metal moments that are too large, or that the real one lacks, and can choose the wrong order."], "caution": "The crystal's structure or ground state is in some doubt; see the notes after the results.", "values": {"log_moment_slope_with_log_volume": 0.46, "hydrostatic_bulk_modulus_GPa": 193}, "structure": {"cell": {"a": 2.473, "b": 4.007, "c": 4.708, "beta": 100.41}, "sites": [["Fe", "1a", 0, 0, 0], ["Fe", "2n", 0.2592, 0.5, 0.7492], ["Co", "1g", 0.5, 0, 0.5]], "relaxed_in": "r²SCAN", "starting_structure": "a calculated one from the Alexandria database"}, "ground_state": {"method": "r²SCAN", "program": "dft", "energy_above_hull_meV_per_atom": 29, "magnetic_order": "ferromagnetic"}, "notes_on_the_results": {"notes": ["With 2% less and more volume (steps of 0.02 in ln V), and the shape and atoms relaxed, in the same magnetic order, the pressure changes by +4.06 and −3.67 GPa, which is a bulk modulus of 193 GPa. Each 1% of volume changes a by 0.39%, b by 0.30% and c by 0.33%, and the angles too.", "The integral of the spin density's size, which is 2.76 μB per atom, changes by −0.91% when squeezed and by +0.92% when stretched, so d ln m/d ln V is 0.46. The net moment changes by −0.063 and +0.065 μB per formula unit.", "The remaining notes are on the crystal's structure and ground state.", "Another structure of this formula, one from the Materials Project in space group P4/mmm, lies 24 meV per atom below the crystal."]}, "run_times": {"this_property": ["r²SCAN relaxation in a fixed cell, 7 runs (4 atoms, 4,620 k-points, spin-polarised): from 26 s (1 step) to 64 s (3 steps) on 16 vCPUs, summing to 4.2 min."]}}